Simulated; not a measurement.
{"formula": "WCo3", "space_group": "P6_3/mmc", "property": "barrier to an atom's migration", "of": {"atom": "Co", "mechanism": "vacancy", "path": "the easiest that leads in all three directions"}, "method": {"name": "r²SCAN in a supercell, on paths from nudged elastic bands in the learned potential PET-OMat", "program": "The DFT code, with UPET 0.3.1 and ASE 3.30 for the paths", "known_error": ""}, "notes": ["Those differ slightly, which adds to the error of any difference between the runs, and can by itself fail a check.", "The barrier is the least energy, above the lowest form of one isolated vacancy, at which the hops that were found join into one network in three directions. The energy to make the vacancy, its binding to other defects, and zero-point motion are left out.", "The supercell has 64 atoms and repeats every 8.3 Å, with the crystal's lattice held. The vacancy is neutral, since the crystal is a metal.", "The potential's own figures and the size corrections come from structures that the learned potential PET-OMat relaxed and DFT didn't. The potential was trained on PBE.", "Only hops between Co's own sites were tried, though in an alloy a path through another element's may be lower.", "Each energy has its own size correction, for the strain between the defect and its periodic copies, which the potential finds in a cell of 192 atoms.", "For such a defect a potential can be much farther from DFT than for a simple ion in a salt. PET-OMat takes no spins as input, and learned mostly from parallel ones.", "The search follows a limited number of forms and hops, and can miss a lower path.", "Fixed settings of the search for hops, unless a run says otherwise: BFGS relaxes the defect's forms to 0.015 eV/Å or for 150 steps, whichever comes first. Each hop is first relaxed halfway along, in up to 5 of the roomiest ways past the atoms in between. Only hops that may bear on a barrier, and a few more, get a band, by one of those ways. Another way gets one only if its middle lies below that band's top, so a lower way can be missed. A band starts with 5 to 9 images between its ends, and has springs of 1 eV/Å² and the improved tangent. FIRE moves it to 0.3 eV/Å or for 25 steps, and then, with its top image climbing and looser limits for the others, to 0.04 eV/Å or for 80 steps. A band that passes a resting place is split there. A top image that hasn't settled is then moved on its own, by BFGS. A hop is given up if its ends relax to other places, if over 0.12 eV/Å is left on its top image, or if an atom jumps over 2.2 Å between images. In a larger cell BFGS relaxes each form and saddle to 0.01 eV/Å or for 110 steps, with a saddle kept from moving along its unstable mode, or along its band if none is found. It counts as lost there if its fastest atom's distance to one of its 4 nearest neighbours changes by over 0.3 Å. Any band still running 120 minutes into the search is stopped, and so is any relaxation at 180 minutes.", "Fixed settings of the denser bands in PET-OMat: up to 12 hops that still have no saddle, and may decide the easiest path or the barrier that was asked for, get such bands from two starts, and keep the lower. Those have 7 to 35 images between their ends, whatever number the run has set, and springs of 5 eV/Å². FIRE moves them whole for up to 250 steps, and only then do their top images climb, by BFGS. They are given up 220 minutes into the search, and in this potential the search's other two limits on time are 180 minutes longer than usual.", "Fixed settings of DFT's correction of a hop: it takes up to 10 quasi-Newton steps, which start from the potential's force constants and move no atom over 0.2 Å. They end once the next is predicted to change the energy by under 0.02 eV, or 0.06 after the last that is allowed, and that change is added. A saddle whose first forces reach 0.15 eV/Å (rms) is also tested by a step off it, if any step is left.", "The values leave out spin–orbit coupling.", "The remaining notes are on the crystal's structure and ground state.", "r²SCAN puts the magnetic metals Cr, Fe and Co too low in energy beside many of their compounds, so one that has been made can seem unstable, most of all where that element is among its competing phases.", "A non-collinear magnetic order, of which none was calculated, may be lower.", "r²SCAN can give a metal moments that are too large, or that the real one lacks, and can choose the wrong order."], "caution": "The crystal's structure or ground state is in some doubt; see the notes after the results.", "structure": {"cell": {"a": 5.071, "c": 4.131}, "sites": [["W", "2c", "1/3", "2/3", 0.25], ["Co", "6h", 0.8373, 0.6746, 0.25]], "relaxed_in": "r²SCAN", "starting_structure": "a measured one from the Crystallography Open Database"}, "values": {"barrier_in_all_three_directions_eV": 1.68, "hops_calculated_in_DFT": [{"between": "two Co sites", "length_Å": 2.51, "saddle_above_the_lowest_form_eV": 1.63}, {"between": "two Co sites", "length_Å": 2.6, "direction": "along a", "saddle_above_the_lowest_form_eV": 1.68}], "neighbours_of_the_moving_atom": {"at_the_limiting_saddle": "3 W at 2.28 to 2.38 Å and 5 Co at 2.53 to 2.70 Å", "nearest_other_atom_there": "Co at 3.16 Å", "nearest_W_there_had_they_not_moved": "2.03 to 2.25 Å", "nearest_W_when_it_is_on_its_lattice_site": "4 at 2.54 Å"}, "size_correction_in_the_barrier_eV": 0.07, "by_the_learned_potential_alone": {"barrier_in_all_three_directions_eV": 2.01, "energies_along_the_limiting_hop_without_size_correction_eV": [0.0, 0.61, 1.56, 1.94, 1.59, 0.61, 0.01], "limiting_hop_bows_by_Å": 0.1}}, "ground_state": {"method": "r²SCAN", "program": "dft", "energy_above_hull_meV_per_atom": 88, "magnetic_order": "antiferromagnetic"}, "notes_on_the_results": {"notes": ["The supercell's net moment is 1.2 μB with the vacancy at rest, and 0.1 at the saddle, where the moving Co has 1.2. Each was started from one pattern of spins, and other states of the spins or orbitals, which weren't searched, could shift the barrier. Hops that differ only in the spins of their two sites count as one, so another of them may be lower.", "On the potential's vacancy and saddle, r²SCAN found forces of 0.18 eV/Å (rms). Relaxing them in r²SCAN moved atoms by up to 0.04 Å. That took 1 step for the vacancy and 1 step for the saddle.", "Of 5 candidate hops, the potential has a finished band for 3. The search dropped 1 of the 5 beforehand, for lying over about 5 eV halfway or for sliding to another resting place. With no correction for the cell's size, it has the limiting hop's top at 1.94 eV. The lowest hop that this calculation left to the potential is one of 2.48 Å along a, with its top at 1.41 eV. Those with no finished band include one of 3.53 Å, whose roughly relaxed middle lies at 4.84 eV.", "The easiest path, which crosses the crystal along c, takes 1.63 eV, by a calculation that rests partly on structures which only the potential relaxed.", "In the supercell the potential has 1.96 eV for the saddle that limits its own easiest path, and on the same structures, with no atom moved, a second potential, MACE-MPA-0, has 1.80 eV.", "The remaining notes are on the crystal's structure and ground state.", "In its magnetic order, a distortion strains the crystal by up to 0.6% and shifts atoms by up to 0.01 Å, which is averaged out in the structure that is given."]}, "run_times": {"this_property": ["The learned potential PET-OMat, relaxations and nudged elastic bands for a vacancy's hops, then single points of the smaller cell in MACE-MPA-0 (63 atoms, at least 3 paths, minima and saddles relaxed again with 191 atoms): 1.9 min on 16 vCPUs (AMD EPYC).", "The learned potential PET-OMat, finite-difference Hessian to precondition DFT's steps, 3 runs (63 atoms): 34 to 42 s each on 4 vCPUs, summing to 1.9 min.", "r²SCAN single point, 6 runs (63 atoms, 80 k-points, spin-polarised): 4.3 to 5.9 min each on 16 vCPUs (AMD EPYC), summing to 31 min.", "r²SCAN single point, 2 runs (63 atoms, 80 k-points, spin-polarised): 2.3 to 2.5 h each on 16 vCPUs (AMD EPYC).", "Together these used 85 vCPU-hours."]}}